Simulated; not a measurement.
{"formula": "La2Pt3ZnGe4", "space_group": "P-4m2", "property": "orbital make-up of the electronic states", "method": {"name": "r²SCAN, with Löwdin's projections of the states", "program": "our DFT code", "known_error": "In our tests on 61 crystals, our DFT code and VASP agreed within 0.05 eV on a centre and 1 point on a share nine times in ten, but another choice of orbitals often changes a share by 10 to 60% of itself, and typically moves a centre by 0.1 eV, or by 0.3 for an early metal's d and 0.7 for a metal's p."}, "notes": ["Our DFT code projects the states on free atoms' orbitals, made orthogonal by Löwdin's method, and our own script averages over energy, so counts and shares are approximate.", "A shell's centre is the mean energy of the middle 80% of its filled states, over all its element's atoms, and its marks are the means around their 10% and 90% points. Its count includes its share of the bonds, so a formally empty shell has one too.", "In our tests against measurement (in arXiv:1505.05245 and arXiv:2007.11150), r²SCAN put the d states of Zn and Cd 1.6 to 3.2 eV too high.", "Energies are from the Fermi level, and states are counted down to −12 eV, or −17 for La 5d, Zn 3d, Ge 4s and Ge 4p. A shell may have gaps between its marks, so its centre is a mean and needn't be a level. Weight in a distant band can pull a mark far out, and the centre too.", "Densities of states are of both spins, and are converged to about 5%, except beside narrow peaks and in dips. Those at the Fermi level are averaged over about 0.1 eV, so beside a steep edge they take in its tail.", "The rest of the states lies in shells that aren't named, such as most elements' outer s, or in no orbital, as between the atoms. Most metals' empty p shells aren't projected on, so their neighbours' counts and shares take in part of that weight.", "The d shell of La is wide enough to take in part of the neighbours' states, so its weight in the filled states and at the Fermi level can be too high.", "The f shell of La is empty in the free atom, so its count is mixed in from other states, and its weight in the filled states and at the Fermi level depends much on the projection.", "These states are calculated without spin–orbit coupling, which would split Pt 5d."], "structure": {"cell": {"a": 4.364, "c": 10.231}, "sites": [["La", "2g", 0, 0.5, 0.2517], ["Pt", "1a", 0, 0, 0], ["Pt", "2g", 0, 0.5, 0.6215], ["Zn", "1b", 0.5, 0.5, 0], ["Ge", "1c", 0.5, 0.5, 0.5], ["Ge", "1d", 0, 0, 0.5], ["Ge", "2g", 0, 0.5, 0.8656]], "relaxed_in": "r²SCAN", "starting_structure": "a calculated one from the Alexandria database"}, "values": {"filled_shells": {"La 5d": {"electrons_per_atom": 2.2, "centre_eV": -2.74, "lower_mark_eV": -8.2, "upper_mark_eV": -0.4}, "La 4f": {"electrons_per_atom": 0.2, "centre_eV": -1.92, "lower_mark_eV": -5.6, "upper_mark_eV": -0.2}, "Pt 5d": {"electrons_per_atom": 8.9, "centre_eV": -3.89, "lower_mark_eV": -5.8, "upper_mark_eV": -1.9}, "Zn 3d": {"electrons_per_atom": 9.9, "centre_eV": -7.63, "lower_mark_eV": -7.8, "upper_mark_eV": -7.4}, "Ge 4s": {"electrons_per_atom": 1.4, "centre_eV": -9.02, "lower_mark_eV": -10.9, "upper_mark_eV": -2.8}, "Ge 4p": {"electrons_per_atom": 2.9, "centre_eV": -3.53, "lower_mark_eV": -6.6, "upper_mark_eV": -0.7}}, "states_at_the_fermi_level_per_eV_per_atom": 0.36, "mean_states_per_eV_per_atom_in_ranges_from_the_fermi_level": {"−1.5 to 0 eV": 0.51, "−0.3 to 0 eV": 0.4, "0 to 0.3 eV": 0.33, "0 to 1.5 eV": 0.3}, "shares_at_the_fermi_level_percent": {"Ge 4p": 33, "La 5d": 27, "Pt 5d": 19, "Ge 4s": 6, "La 4f": 5, "the rest": 9}, "states_at_the_fermi_level_per_eV_per_atom_of_its_element": {"La 5d": 0.48, "La 4f": 0.098, "Pt 5d": 0.22, "Zn 3d": 0.011, "Ge 4s": 0.057, "Ge 4p": 0.3}}, "ground_state": {"method": "r²SCAN", "program": "our DFT code", "energy_above_hull_meV_per_atom": 0, "magnetic_order": "none"}, "notes_on_the_results": {"notes": ["Within 1.5 eV of the Fermi level the density of states, per eV and atom and averaged over about 0.1 eV, is highest (0.66) at −1.05 eV. Within 1.5 eV of the Fermi level it is lowest (0.22) at +0.95 eV."]}, "run_times": {"this_property": ["Our DFT code, r²SCAN single point with density of states (10 atoms, 256 k-points, 1,575-point k-mesh for the density of states): 30 s on 16 vCPUs (AMD EPYC)."]}}